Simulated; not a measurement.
{"material": "amorphous La₂Si₂O₇", "defect": "Cl in place of O", "method": "These results are calculated by density functional theory, in the hybrid HSE06 unless a key names another functional. The film is modelled by 6 periodic cells, with no surface, which were chosen from 8 for a low energy, a wide gap and few dangling bonds. First the learned potential PET-MAD-S 1.6 quenched them from the melt at about 70 K/ps, with springs to keep hot anions from pairing. r²SCAN then aged each by keeping whichever of over 100 local disturbances lowered it, and r²SCAN+rVV10 relaxed it to zero stress. Plain r²SCAN then relaxed its atoms once more. Each site is a random O atom of a cell. The film only relaxes about the defect, and isn't melted or annealed with it, so an impurity that was there during growth may be bonded otherwise. Our plane-wave PAW DFT code relaxed each charge at fixed volume and spin, first in r²SCAN (500 eV) from distorted starts and from the neighbouring charges' structures, and then in HSE06 (450 eV) from the best of those, at Γ. Spin–orbit coupling and zero-point motion are left out. Charged cells have Kumagai and Oba's correction, and vertical levels that of Gake et al., both in our own code, with the film's dielectric constants from perturbation theory in r²SCAN, at Γ in one to three of its cells.", "known_error": "In our tests, mostly on vacancies, H and main-group guests in oxides and nitrides, a site's thermodynamic level in HSE06 moved by 0.05 eV in VASP at the same structures (root mean square), by 0.2 in a cell four times as large, and by 0.2 with 60% more starts, which moved a mean of six sites by 0.1. Most hardly moved, and a few by 1 eV or more. Those starts moved HSE06's vertical levels by 0.4 eV, and formation energies in both HSE06 and r²SCAN by 0.2, apart from two sites in Si₃N₄. Where we compared them, HSE06's gaps of such cells lay from about 1.5 eV under measured ones (SiO₂ and AlN) to about 1 over (Nb₂O₅), so whether a level near an edge is in a real film's gap isn't settled.", "check_against_measurements": "In HSE06, eleven vertical levels in amorphous oxides were 0.9 eV from measured absorption, photoemission and detrapping energies (root mean square), which misses our bar of 0.6, though an absorption also has the attraction that these leave out. The error in a change was 1.2 eV, against 2.1 for predicting none. HSE06's thermodynamic levels in two silicate glasses failed against redox potentials in melts: under 80% of pairs were in order, and changes were worse than predicting none. A melt compensates each charge and these cells don't, and the errors follow the defect's charge, by about 1 eV for each unit.", "definitions": "A level is the Fermi level at which two relaxed charges are equal in energy, whatever barrier lies between them. A vertical level keeps the atoms of its first charge, and has no attraction between electron and hole. Each method's edges are its own highest filled and lowest empty levels of the same cell with nothing added. They can be tail states, and they and the film's own traps can lie on the miscoordinated atoms that a fast quench leaves. U is the level at which a charge gains an electron less that at which it loses one. It is given only at sites where every carrier is on or beside the defect, so its mean needn't be the difference of the mean levels. A carrier counts as spread if under about half of it lies in a sphere of 15 atoms' volume. So small a cell can't hold a shallow, hydrogen-like state. A state with no unpaired electron is spin-restricted. Each method has its own state of each charge, which is the lowest that it found, except that one with a spread carrier has to be 0.7 eV lower to count, and one with a carrier trapped elsewhere 0.5 eV. Charges that weren't tried can be lower, as the film itself can trap further carriers. A bond is any contact within 0.45 Å of the covalent radii's sum that no third atom bridges at over 80°. Formation energies have the Fermi level at the method's own valence edge, and exchange atoms with Cl₂ molecules and O₂ molecules. They leave out what the glass itself gained, where undoing the defect shows a gain. An atom's spin or share is that in its Voronoi cell.", "charges_tried": ["+1", "0", "−1"], "site": "1 of 6", "place_angstrom": [3.49, 1.66, 5.88], "bonds_of_the_O_that_was_there_in_r2scan": "La at 2.19, La at 2.33, La at 2.34 Å", "the_host_cells_atoms_by_number_of_bonds_in_r2scan": {"La": {"6": 1, "7": 9, "8": 8, "9": 2}, "O": {"2": 4, "3": 41, "4": 25}, "Si": {"4": 20}}, "structure_before_relaxing_made_from_the_r2scan_host": {"lattice_angstrom": [[11.653, -0.298, -0.091], [-0.302, 11.568, 0.179], [-0.093, 0.178, 11.72]], "positions_angstrom": {"La1": [3.05, 7.36, 1.51], "La2": [6.47, 0.7, 4.07], "La3": [3.47, 11.09, 6.94], "La4": [6.36, 5.7, 11.92], "La5": [8.95, 8.42, 9.09], "La6": [4.01, 3.7, 6.88], "La7": [3.03, 3.12, 10.58], "La8": [7.84, 4.84, 3.77], "La9": [9.63, 1.43, 6.59], "La10": [5.71, 7.01, 6.27], "La11": [9.17, 8.69, 0.76], "La12": [8.57, 8.97, 4.64], "La13": [1.83, 1.69, 4.44], "La14": [5.5, 8.92, 10.52], "La15": [0.8, 5.25, 5.15], "La16": [1.0, 9.19, 10.08], "La17": [8.25, 2.03, 0.75], "La18": [0.55, 9.43, 4.1], "La19": [9.4, 4.16, 9.6], "La20": [11.39, 0.55, 10.9], "O21": [3.84, 5.47, 2.42], "O22": [8.76, 4.33, 6.16], "O23": [4.44, 1.96, 8.68], "O24": [2.73, 4.1, 4.5], "O25": [10.22, 10.45, 3.8], "O26": [8.05, 2.73, 8.0], "O27": [0.82, 5.03, 11.79], "O28": [10.61, 6.12, 10.33], "O29": [3.31, 9.56, 11.32], "O30": [4.71, 10.83, 9.09], "O31": [1.0, 10.98, 5.93], "O32": [3.72, 4.87, 9.14], "O33": [5.69, 11.17, 6.44], "O34": [7.97, -0.02, 8.05], "O35": [0.23, 3.85, 2.39], "O36": [10.78, 2.97, 7.98], "O37": [6.52, 0.99, 10.16], "O38": [7.56, 9.22, 2.39], "O39": [1.23, 7.6, 6.42], "O40": [7.45, 6.61, 2.19], "O41": [8.63, 6.14, 8.18], "O42": [8.06, 11.12, 5.7], "O43": [10.46, 9.49, 10.63], "O44": [6.14, 7.95, 4.11], "O45": [10.28, 7.98, 2.83], "O46": [1.17, 2.32, 9.37], "O47": [5.41, 7.98, 1.34], "O48": [3.39, 6.13, 6.46], "O49": [8.51, 0.49, 2.81], "O50": [10.4, 10.99, 7.6], "O51": [1.55, 3.96, 7.16], "O52": [1.65, 11.4, 3.25], "O53": [1.45, 2.31, 0.5], "O54": [10.66, 6.03, 1.2], "O55": [1.34, 11.13, 11.65], "O56": [3.66, 11.09, 1.59], "O57": [4.09, 11.18, 4.22], "O58": [7.81, 4.11, 11.17], "O59": [0.66, 1.55, 6.87], "O60": [7.17, 2.53, 5.49], "O61": [6.12, 1.41, 1.72], "O62": [10.69, 6.03, 6.61], "O63": [3.95, 0.71, 10.83], "O64": [10.16, -0.5, 1.01], "O65": [0.85, 6.93, 3.27], "O66": [4.82, 3.41, 0.33], "O67": [7.3, 9.07, 7.2], "O68": [8.18, 6.73, 5.61], "O69": [11.04, 1.25, 2.76], "O70": [9.22, 3.16, 2.77], "O71": [10.53, 2.89, 11.73], "O72": [5.28, 4.91, 4.62], "O73": [1.35, 10.97, 8.48], "O74": [6.67, 3.88, 2.0], "O75": [4.08, 6.75, 11.0], "O76": [11.21, 8.07, 8.29], "O77": [10.62, 8.46, 5.73], "O78": [5.19, 7.18, 8.74], "O79": [3.65, 8.7, 6.68], "O80": [7.6, 7.63, 10.94], "O81": [2.58, 7.3, 8.74], "O82": [9.09, 1.1, 10.24], "O83": [4.41, 2.93, 3.01], "O84": [7.55, 10.25, 10.46], "O85": [6.26, 4.59, 7.09], "O86": [11.2, 2.86, 4.73], "O87": [2.76, 9.1, 3.09], "O88": [10.27, 5.47, 3.82], "O89": [0.98, 7.61, 11.83], "Si90": [9.04, 5.86, 6.67], "Si91": [5.41, 2.85, 1.72], "Si92": [0.38, 3.47, 0.78], "Si93": [0.31, 11.45, 7.35], "Si94": [5.01, 0.74, 9.56], "Si95": [6.53, 7.95, 2.53], "Si96": [10.01, -0.03, 2.56], "Si97": [7.11, 10.66, 6.96], "Si98": [7.39, 3.51, 6.77], "Si99": [7.89, 0.19, 9.69], "Si100": [11.33, 7.54, 6.81], "Si101": [3.9, 6.44, 9.42], "Si102": [0.68, 2.85, 7.93], "Si103": [2.75, 7.46, 7.09], "Si104": [-0.1, 6.41, 11.7], "Si105": [10.93, 6.48, 2.76], "Si106": [3.11, 10.69, 3.06], "Si107": [4.08, 4.46, 3.64], "Si108": [2.93, 11.05, 11.85], "Si109": [10.71, 2.8, 3.18], "Cl110": [3.49, 1.66, 5.88]}}, "gap_in_hse06_ev": 6.17, "gap_in_r2scan_ev": 4.92, "levels": [{"charges": "+1/0", "above_valence_edge_in_hse06_ev": 5.47, "below_conduction_edge_in_hse06_ev": 0.7, "above_valence_edge_in_r2scan_ev": 4.62, "notes_on_hse06": ["Here a carrier lies mainly on the film's atoms beyond the defect's first neighbours at charge 0, in a trap that the film has anyway or that the defect made."]}, {"charges": "0/−1", "above_valence_edge_in_hse06_ev": 4.73, "below_conduction_edge_in_hse06_ev": 1.43, "above_valence_edge_in_r2scan_ev": 3.98, "notes_on_hse06": ["Here a carrier lies mainly on the film's atoms beyond the defect's first neighbours at charge 0 and −1, in a trap that the film has anyway or that the defect made."]}, {"charges": "+1/−1", "above_valence_edge_in_hse06_ev": 5.1, "below_conduction_edge_in_hse06_ev": 1.06, "above_valence_edge_in_r2scan_ev": 4.3, "notes_on_hse06": ["Here a carrier lies mainly on the film's atoms beyond the defect's first neighbours at charge −1, in a trap that the film has anyway or that the defect made."]}], "states_in_hse06": [{"charge": "+1", "unpaired_electrons": 0, "lowest_of_the_charges_tried_at_fermi_levels": "below 5.10 eV", "formation_energy_in_hse06_ev": -1.93, "formation_energy_in_r2scan_ev": -1.19, "correction_included_in_hse06_ev": 0.2, "bonds_of_the_added_Cl": "La at 2.79, La at 2.81, La at 3.00, La at 3.01 Å", "unpaired_electrons_tried_in_either_method": [0], "starts": {"HSE06": 2, "r²SCAN": 10}, "largest_force_ev_per_angstrom": 0.036, "relaxed_positions_of_atoms_that_moved_over_0.15_angstrom": {"La2": [6.62, 0.59, 3.99], "La3": [3.34, 10.95, 7.02], "La6": [4.02, 3.9, 6.93], "La11": [9.26, 8.59, 0.84], "La13": [2.08, 1.96, 3.09], "La14": [5.46, 9.04, 10.69], "La15": [0.66, 5.1, 5.2], "La18": [0.58, 9.45, 4.29], "La20": [11.18, 0.36, 10.56], "O21": [3.88, 5.62, 2.43], "O23": [4.24, 1.98, 8.64], "O24": [2.63, 4.11, 4.33], "O29": [3.3, 9.76, 11.62], "O30": [4.46, 10.84, 9.12], "O31": [0.86, 10.58, 6.35], "O32": [3.82, 4.99, 9.16], "O33": [5.6, 10.97, 6.39], "O34": [7.85, 0.04, 7.97], "O37": [6.35, 0.99, 10.07], "O49": [8.61, 0.46, 2.69], "O50": [10.47, 11.22, 8.04], "O52": [2.08, 11.38, 4.03], "O53": [1.65, 2.45, 0.77], "O55": [1.16, 11.17, 11.6], "O56": [3.05, 11.59, 1.74], "O57": [4.68, 10.71, 3.67], "O59": [0.89, 1.48, 6.96], "O60": [7.3, 2.45, 5.5], "O63": [3.82, 0.83, 10.88], "O64": [10.28, -0.62, 0.96], "O65": [0.84, 6.88, 3.44], "O66": [4.92, 3.44, 0.17], "O71": [10.62, 2.71, 11.69], "O73": [1.41, 11.04, 8.74], "O78": [5.23, 7.34, 8.75], "O82": [8.91, 1.11, 10.24], "O83": [4.25, 3.07, 2.73], "O84": [7.43, 10.28, 10.33], "O86": [11.04, 2.79, 4.72], "O87": [2.58, 9.19, 2.88], "Si93": [0.34, 11.45, 7.6], "Si94": [4.81, 0.77, 9.55], "Si99": [7.73, 0.23, 9.6], "Si108": [2.72, 11.24, 11.93], "Cl110": [4.13, 1.66, 5.27]}}, {"charge": "0", "unpaired_electrons": 1, "carriers": "some trapped elsewhere in the film", "formation_energy_in_hse06_ev": 3.54, "formation_energy_in_r2scan_ev": 3.44, "bonds_of_the_added_Cl": "La at 2.78, La at 2.80, La at 2.93, La at 3.03 Å", "atoms_with_most_spin": [{"atom": "La13", "spin": 0.4, "from_the_added_atom_angstrom": 2.9, "bonds": "O at 2.32, O at 2.48, O at 2.51, O at 2.62, O at 2.73, O at 2.77, Cl at 2.93 Å"}, {"atom": "La15", "spin": 0.23, "from_the_added_atom_angstrom": 4.7, "bonds": "O at 2.37, O at 2.49, O at 2.55, O at 2.55, O at 2.63, O at 2.68, O at 2.89, O at 2.93 Å"}], "other_minima": [{"uncorrected_energy_over_this_in_hse06_ev": 0.08, "unpaired_electrons": 1}, {"uncorrected_energy_over_this_in_hse06_ev": 0.27, "unpaired_electrons": 1}], "unpaired_electrons_tried_in_either_method": [1], "starts": {"HSE06": 3, "r²SCAN": 26}, "largest_force_ev_per_angstrom": 0.043, "relaxed_positions_of_atoms_that_moved_over_0.15_angstrom": {"La2": [6.61, 0.57, 4.02], "La3": [3.37, 10.89, 6.98], "La6": [3.96, 3.87, 7.0], "La13": [2.11, 2.14, 3.21], "La14": [5.46, 9.0, 10.66], "La15": [0.66, 4.93, 5.1], "La18": [0.59, 9.48, 4.25], "La20": [11.18, 0.35, 10.59], "O21": [4.04, 5.66, 2.37], "O23": [4.26, 1.96, 8.63], "O24": [2.86, 4.33, 4.44], "O27": [0.67, 4.99, 11.78], "O29": [3.24, 9.66, 11.47], "O30": [4.51, 10.82, 9.09], "O31": [0.9, 10.61, 6.3], "O33": [5.63, 10.95, 6.42], "O37": [6.35, 0.97, 10.08], "O39": [1.23, 7.41, 6.46], "O47": [5.42, 8.13, 1.38], "O48": [3.55, 6.13, 6.58], "O50": [10.49, 11.18, 8.02], "O52": [1.97, 11.44, 3.85], "O53": [1.64, 2.5, 0.81], "O55": [1.16, 11.15, 11.62], "O56": [3.28, 11.41, 1.63], "O57": [4.57, 10.76, 3.85], "O59": [0.88, 1.48, 6.98], "O63": [3.8, 0.76, 10.82], "O64": [10.27, -0.62, 0.97], "O70": [9.16, 3.14, 2.57], "O71": [10.6, 2.68, 11.71], "O72": [5.46, 5.04, 4.56], "O73": [1.44, 11.01, 8.71], "O82": [8.91, 1.09, 10.24], "O83": [4.38, 3.16, 2.86], "O86": [10.64, 2.8, 4.77], "O87": [2.61, 9.17, 2.92], "Si93": [0.36, 11.44, 7.57], "Si94": [4.83, 0.74, 9.52], "Si99": [7.73, 0.2, 9.62], "Si107": [4.22, 4.68, 3.61], "Si108": [2.74, 11.15, 11.87], "Si109": [10.56, 2.7, 3.17], "Cl110": [4.1, 1.66, 5.32]}}, {"charge": "−1", "unpaired_electrons": 0, "carriers": "some trapped elsewhere in the film", "lowest_of_the_charges_tried_at_fermi_levels": "above 5.10 eV", "formation_energy_in_hse06_ev": 8.27, "formation_energy_in_r2scan_ev": 7.42, "correction_included_in_hse06_ev": 0.11, "bonds_of_the_added_Cl": "La at 2.86, La at 2.88, La at 2.99, La at 3.09 Å", "shortest_new_or_shortened_unbridged_contacts_between_the_films_cations": ["La16–Si103 at 3.52 Å"], "trapped_pairs": [{"what": "a pair of electrons", "mainly_on": [{"atom": "Si103", "share": 0.49, "from_the_added_atom_angstrom": 5.8, "bonds": "O at 1.68, O at 1.68, O at 1.77, La at 3.52 Å"}]}], "other_minima": [{"uncorrected_energy_over_this_in_hse06_ev": 0.19, "unpaired_electrons": 0}, {"uncorrected_energy_over_this_in_hse06_ev": 1.01, "unpaired_electrons": 2}], "unpaired_electrons_tried_in_either_method": [0, 2], "starts": {"HSE06": 3, "r²SCAN": 31}, "largest_force_ev_per_angstrom": 0.019, "relaxed_positions_of_atoms_that_moved_over_0.15_angstrom": {"La1": [3.09, 7.36, 1.19], "La2": [6.62, 0.58, 3.99], "La3": [3.33, 10.76, 7.0], "La4": [6.8, 5.75, 11.92], "La6": [3.97, 4.04, 6.96], "La7": [3.1, 3.3, 10.57], "La10": [5.57, 7.26, 6.17], "La11": [9.44, 8.69, 0.79], "La13": [2.17, 1.92, 3.1], "La14": [5.55, 9.03, 10.66], "La15": [0.7, 5.14, 5.17], "La16": [1.14, 8.99, 9.99], "La17": [8.41, 1.94, 0.7], "La18": [0.67, 9.31, 4.23], "La19": [9.55, 4.12, 9.53], "La20": [11.31, 0.29, 10.42], "O21": [3.76, 5.62, 2.4], "O23": [4.32, 2.11, 8.69], "O24": [2.67, 4.09, 4.35], "O25": [10.41, 10.37, 3.66], "O27": [0.83, 5.16, 11.95], "O29": [3.42, 9.79, 11.55], "O30": [4.49, 10.93, 9.05], "O31": [0.9, 10.57, 6.29], "O32": [3.79, 5.06, 9.18], "O33": [5.6, 10.93, 6.35], "O34": [7.83, 0.08, 7.92], "O36": [10.84, 2.82, 7.97], "O37": [6.4, 1.01, 10.06], "O38": [7.71, 9.23, 2.32], "O39": [1.11, 7.5, 6.16], "O44": [6.24, 8.08, 4.1], "O47": [5.46, 8.13, 1.37], "O48": [3.34, 6.27, 6.61], "O49": [8.69, 0.43, 2.78], "O50": [10.4, 11.15, 7.87], "O52": [2.1, 11.29, 3.95], "O53": [1.76, 2.58, 0.83], "O54": [10.51, 5.93, 1.29], "O56": [3.12, 11.59, 1.68], "O57": [4.71, 10.71, 3.59], "O58": [8.06, 4.0, 11.17], "O59": [0.85, 1.45, 6.93], "O63": [3.86, 0.86, 10.84], "O64": [10.28, -0.45, 0.9], "O65": [0.79, 6.79, 3.36], "O66": [5.01, 3.4, 0.19], "O69": [11.19, 1.22, 2.73], "O71": [10.75, 2.81, 11.7], "O73": [1.28, 11.05, 8.76], "O75": [4.89, 6.64, 11.06], "O78": [4.87, 7.57, 8.71], "O79": [3.54, 8.69, 6.05], "O80": [7.82, 7.76, 11.02], "O81": [2.62, 7.21, 10.33], "O83": [4.36, 3.1, 2.78], "O84": [7.47, 10.3, 10.27], "O86": [11.0, 2.8, 4.78], "O87": [2.63, 9.13, 2.71], "O89": [0.63, 7.83, 12.08], "Si91": [5.53, 2.95, 1.62], "Si93": [0.3, 11.41, 7.52], "Si94": [4.86, 0.84, 9.51], "Si96": [10.18, -0.08, 2.48], "Si99": [7.77, 0.26, 9.56], "Si101": [3.98, 6.59, 9.68], "Si103": [2.61, 7.71, 7.06], "Si104": [-0.19, 6.47, 11.82], "Si106": [3.25, 10.58, 3.0], "Si107": [4.03, 4.59, 3.57], "Si108": [2.78, 11.24, 11.87], "Cl110": [4.07, 1.63, 5.39]}}]}